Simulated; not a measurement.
{"material": "amorphous SiO₂/largely crystalline HfO₂ with an oxide layer of 75% Ta and 25% Ca", "family": "dipole layers between amorphous silica and largely crystalline hafnia", "design": {"dopant": "Ca", "codopant": "Ta", "share": 75}, "added_cations_1e14_per_cm2": {"Ca": 1.81, "Ta": 5.44}, "method": "Learned potentials made this structure. NEP89 quenched the two films, and PET-MAD relaxed them, and then, with every mass set to 25 u, melted the middle of the stack at 5000 K, held it at 3200 K for 4.5 ps, cooled it to 1400 K in 9 ps and then to 100 K, and relaxed it. r²SCAN at 500 eV (PAW, Γ point, dipole correction) then relaxed it for up to 12 steps, towards 0.12 eV/Å. Atoms tagged 0 stayed where the potentials put them, and those tagged 2 moved as one body. The undoped stacks' and crystalline oxides' values were calculated beforehand in the DFT code, with the same PAW files. A threshold shift is the vacuum step of a blank, which is the same stack with a layer of HfO₂, less this stack's.", "check_against_measurements": "This method missed its check: for six elements, differences between mean shifts were 0.32 V off, where 0.25 was allowed and predicting no change gives 0.44. That supports a large change's direction, and not its size. The other quantities are unchecked. No measured shift was compared for Ca.", "limits": "There is no silicon channel, gate metal or fixed charge, and the layer was put at the interface by hand. The potentials have no explicit long-range electrostatics. PET-MAD's energies favour large dipoles more than r²SCAN's do, so it probably exaggerates differences between layers. The slab's free faces can set its gap. The melt's height is fixed by an assumed volume for each oxide, which the added thickness mostly repeats.", "note": "This is one small glass. Its step scatters from glass to glass by 0.6 to 1.2 V, depending on the layer, so only the mean of many is a prediction. A state's shares are as the DFT code divides it among the atoms, and another division would give other shares.", "zero_of_the_shifts": "The blank only adds HfO₂ to HfO₂, which should shift nothing, yet its vacuum step lies 0.26 ± 0.05 V from that of the stack with no layer, for an unknown cause. So the zero of these shifts is unsure by about that much, and those from the blank were mostly more negative than the measured ones.", "threshold_shift_of_all_cells_V": {"mean": -0.268, "standard_error": 0.07, "cells": 128, "mean_from_the_stack_with_no_layer": -0.003}, "r2SCAN": {"vacuum_step_hafnia_less_silica_eV": -2.196, "slab_gap_eV": 4.009, "highest_filled_state_shares": {"Si": 0.03, "O": 0.96, "Hf": 0.0, "Ta": 0.01, "Ca": 0.0}, "lowest_empty_state_shares": {"Si": 0.0, "O": 0.39, "Hf": 0.59, "Ta": 0.02, "Ca": 0.0}, "threshold_shift_V": 1.575, "largest_force_left_eV_per_angstrom": 0.118, "dopants": {"Ca": {"effective_coordination_number": 5.25, "oxygen_bond_angstrom": 2.38, "share_of_its_oxygens_on_Si": 0.42, "share_of_its_oxygens_on_Hf": 0.67}, "Ta": {"effective_coordination_number": 5.4, "oxygen_bond_angstrom": 1.956, "share_of_its_oxygens_on_Si": 0.29, "share_of_its_oxygens_on_Hf": 0.68}}, "Si_O_Si_bridges": 42, "oxygens_on_one_Si": 12, "O_O_bonds": 0}, "structure_from_the_learned_potentials": {"cell_angstrom": [10.5, 10.5, 30.0], "elements": "Si O O Si Si O O O O Si O O O Si O Si O Si O O O O Si O Si Si Si Si O O Si O O O Si Si Si Si O O O O Si O O O Si O O O O O O O O Si O O O O O O O O O Si O Si O Si O Si O O O Hf O O Hf O Hf Hf Hf O O Hf Hf O Hf O O O Hf O Hf O O O O O Hf Hf O O Hf O Hf O O O O O O Hf Hf O O Hf O O O O O Hf O Hf O O O Hf O Hf O O O Hf Hf O O Hf O O O O O Ta O O Ta Ca O O O O Ta Ca Ta O O O O O O Ta O Ta O O O", "tags": "0111101011101010110111000111001100110100100001010011111111011110001000012122112121212112222112111121222122111121111221221211222222122112121121211111111111111111111111111", "positions_angstrom": [[6.169, 8.598, 8.691], [9.466, 0.746, 12.703], [9.757, 3.243, 9.755], [8.308, 0.602, 11.598], [8.773, 4.818, 13.543], [3.147, 6.063, 6.932], [2.938, 4.62, 11.409], [7.966, 6.501, 6.189], [5.631, 8.261, 10.221], [9.801, 7.595, 14.532], [9.488, 3.954, 14.737], [3.481, 0.656, 8.352], [5.368, 3.084, 13.809], [1.668, 5.991, 7.622], [6.02, 8.228, 12.917], [1.436, 3.488, 6.323], [0.891, 0.11, 14.25], [2.531, 7.328, 14.61], [7.749, 8.847, 8.883], [2.302, 7.103, 11.524], [5.173, 1.038, 10.391], [3.628, 8.297, 13.884], [9.06, 3.06, 6.669], [9.16, 4.525, 7.313], [2.323, 1.757, 8.54], [10.289, 3.987, 11.073], [5.745, 4.415, 12.888], [1.052, 6.873, 10.466], [2.502, 4.258, 5.31], [5.231, 5.897, 5.532], [8.813, 7.788, 9.687], [9.123, 4.086, 12.164], [0.892, 1.212, 9.061], [1.892, 6.64, 9.102], [6.726, 8.326, 11.455], [9.764, 10.453, 14.06], [6.396, 6.218, 6.676], [5.114, 9.081, 14.007], [6.425, 4.864, 7.613], [9.197, 1.808, 7.702], [9.458, 6.287, 13.67], [5.918, 7.503, 7.532], [6.14, 3.351, 7.036], [2.119, 2.193, 6.987], [5.834, 2.175, 8.106], [2.81, 2.848, 9.619], [3.899, 4.96, 5.96], [5.686, 8.984, 15.575], [10.445, 3.09, 5.728], [4.702, 3.563, 6.287], [2.42, 5.955, 13.754], [9.031, 0.378, 15.416], [0.28, 5.494, 10.808], [0.971, 3.025, 11.625], [4.748, 5.726, 12.776], [2.529, 3.085, 11.204], [3.351, 2.049, 12.098], [8.972, 0.789, 10.139], [7.493, 2.953, 6.154], [5.645, 3.606, 11.48], [7.891, 7.257, 10.956], [10.357, 8.024, 10.325], [3.09, 6.79, 16.059], [9.209, 6.753, 8.52], [0.376, 6.528, 6.702], [5.028, 0.92, 8.77], [7.573, 9.687, 11.53], [9.854, 1.72, 9.185], [5.696, 10.062, 8.27], [9.309, 6.097, 7.072], [1.32, 4.409, 7.683], [3.161, 5.905, 12.311], [7.329, 10.212, 22.872], [5.255, 6.416, 20.559], [2.076, 2.477, 24.638], [5.58, 3.848, 23.162], [7.481, 4.288, 19.272], [10.34, 3.638, 18.826], [3.831, 6.432, 24.265], [3.576, 3.001, 19.118], [2.079, 3.847, 23.165], [2.705, 2.786, 17.223], [9.079, 9.098, 23.165], [5.349, 3.632, 21.039], [5.582, 5.286, 24.689], [7.226, 7.948, 16.927], [3.825, 4.883, 20.333], [7.328, 7.686, 22.681], [0.331, 6.433, 24.265], [0.326, 7.685, 22.681], [9.079, 7.728, 24.638], [5.512, 0.654, 17.702], [4.203, 9.713, 17.571], [5.581, 0.036, 24.688], [9.295, 0.659, 17.496], [7.895, 9.702, 17.704], [9.083, 6.348, 20.757], [9.153, 3.379, 21.101], [2.076, 7.726, 24.64], [0.409, 6.151, 18.994], [2.078, 9.097, 23.166], [7.331, 6.433, 24.264], [3.824, 7.685, 22.682], [0.14, 0.951, 19.21], [0.329, 1.184, 24.263], [0.329, 10.211, 22.875], [0.447, 2.579, 20.46], [3.94, 5.624, 18.465], [1.962, 1.082, 20.784], [0.713, 1.925, 16.631], [0.325, 2.435, 22.679], [5.88, 1.17, 20.647], [2.739, 8.484, 18.606], [6.678, 10.22, 19.42], [7.202, 7.331, 20.54], [9.079, 0.036, 24.688], [3.823, 2.435, 22.679], [7.287, 2.722, 20.476], [0.331, 4.962, 22.876], [2.08, 0.035, 24.689], [2.096, 3.75, 21.048], [5.577, 2.478, 24.634], [2.083, 8.909, 21.088], [3.926, 8.071, 20.379], [2.082, 5.285, 24.69], [3.83, 1.184, 24.263], [9.076, 2.478, 24.634], [3.83, 4.961, 22.875], [5.577, 7.728, 24.637], [9.08, 3.849, 23.163], [5.669, 8.903, 21.071], [7.33, 1.184, 24.261], [3.829, 10.211, 22.875], [8.011, 1.294, 19.279], [3.173, 1.571, 15.682], [5.579, 9.099, 23.164], [3.938, 1.698, 20.634], [7.325, 2.437, 22.678], [0.247, 8.781, 19.477], [0.639, 7.224, 20.617], [9.08, 5.286, 24.688], [8.06, 9.079, 20.406], [7.33, 4.964, 22.873], [2.552, 6.442, 20.675], [9.494, 8.894, 13.658], [10.11, 3.671, 16.509], [3.866, 10.255, 19.789], [2.565, 0.673, 17.942], [5.28, 1.779, 12.143], [0.886, 7.586, 17.347], [7.191, 1.622, 12.104], [6.055, 6.282, 16.43], [8.955, 7.678, 15.915], [7.153, 4.964, 13.524], [9.12, 5.25, 19.023], [5.531, 1.695, 15.568], [1.702, 0.288, 15.914], [9.315, 5.293, 17.108], [2.923, 9.385, 16.024], [0.47, 9.866, 17.128], [5.614, 8.49, 18.474], [5.12, 0.188, 13.554], [1.515, 4.278, 16.699], [4.401, 5.587, 16.721], [0.937, 7.678, 14.942], [1.644, 10.136, 19.428], [4.386, 3.751, 16.431], [8.709, 2.508, 16.968], [7.85, 6.877, 18.58]]}, "structure_after_r2SCAN": {"cell_angstrom": [10.5, 10.5, 30.0], "elements": "Si O O Si Si O O O O Si O O O Si O Si O Si O O O O Si O Si Si Si Si O O Si O O O Si Si Si Si O O O O Si O O O Si O O O O O O O O Si O O O O O O O O O Si O Si O Si O Si O O O Hf O O Hf O Hf Hf Hf O O Hf Hf O Hf O O O Hf O Hf O O O O O Hf Hf O O Hf O Hf O O O O O O Hf Hf O O Hf O O O O O Hf O Hf O O O Hf O Hf O O O Hf Hf O O Hf O O O O O Ta O O Ta Ca O O O O Ta Ca Ta O O O O O O Ta O Ta O O O", "tags": "0111101011101010110111000111001100110100100001010011111111011110001000012122112121212112222112111121222122111121111221221211222222122112121121211111111111111111111111111", "positions_angstrom": [[6.169, 8.598, 8.691], [9.385, 0.881, 12.648], [9.734, 3.248, 9.741], [8.239, 0.687, 11.542], [8.708, 4.953, 13.459], [3.147, 6.063, 6.932], [2.875, 4.667, 11.421], [7.966, 6.501, 6.189], [5.62, 8.268, 10.217], [9.716, 7.732, 14.456], [9.39, 4.109, 14.682], [3.481, 0.656, 8.352], [5.315, 3.236, 13.746], [1.668, 5.991, 7.622], [5.991, 8.328, 12.924], [1.436, 3.488, 6.323], [0.819, 0.243, 14.164], [2.46, 7.484, 14.542], [7.749, 8.847, 8.883], [2.244, 7.168, 11.509], [5.131, 1.064, 10.384], [3.564, 8.457, 13.83], [9.06, 3.06, 6.669], [9.16, 4.525, 7.313], [2.323, 1.757, 8.54], [10.25, 4.027, 11.044], [5.695, 4.533, 12.794], [1.019, 6.912, 10.434], [2.502, 4.258, 5.31], [5.231, 5.897, 5.532], [8.804, 7.8, 9.678], [9.071, 4.173, 12.114], [0.892, 1.212, 9.061], [1.892, 6.64, 9.102], [6.705, 8.385, 11.454], [9.696, 10.584, 13.989], [6.396, 6.218, 6.676], [5.059, 9.214, 13.962], [6.425, 4.864, 7.613], [9.197, 1.808, 7.702], [9.389, 6.42, 13.6], [5.918, 7.503, 7.532], [6.14, 3.351, 7.036], [2.119, 2.193, 6.987], [5.834, 2.175, 8.106], [2.774, 2.873, 9.614], [3.899, 4.96, 5.96], [5.594, 9.133, 15.54], [10.445, 3.09, 5.728], [4.702, 3.563, 6.287], [2.415, 6.067, 13.748], [8.97, 0.514, 15.35], [0.249, 5.53, 10.768], [0.924, 3.072, 11.625], [4.706, 5.849, 12.685], [2.476, 3.132, 11.193], [3.305, 2.104, 12.091], [8.945, 0.783, 10.098], [7.493, 2.953, 6.154], [5.581, 3.7, 11.404], [7.889, 7.323, 10.983], [10.34, 8.067, 10.295], [2.995, 7.011, 16.02], [9.209, 6.753, 8.52], [0.376, 6.528, 6.702], [5.028, 0.92, 8.77], [7.486, 9.782, 11.514], [9.854, 1.72, 9.185], [5.696, 10.062, 8.27], [9.309, 6.097, 7.072], [1.32, 4.409, 7.683], [3.108, 5.979, 12.275], [7.152, 10.469, 22.806], [5.085, 6.666, 20.521], [1.898, 2.734, 24.572], [5.402, 4.105, 23.096], [7.331, 4.532, 19.209], [10.182, 3.888, 18.773], [3.654, 6.689, 24.199], [3.393, 3.225, 19.063], [1.902, 4.104, 23.099], [2.569, 2.999, 17.154], [8.901, 9.355, 23.099], [5.174, 3.881, 20.973], [5.404, 5.543, 24.623], [7.134, 8.164, 16.84], [3.652, 5.133, 20.256], [7.15, 7.943, 22.615], [0.154, 6.69, 24.199], [0.149, 7.942, 22.615], [8.902, 7.985, 24.572], [5.375, 0.862, 17.645], [4.084, 9.909, 17.505], [5.404, 0.294, 24.622], [9.187, 0.845, 17.418], [7.766, 9.915, 17.644], [8.921, 6.589, 20.692], [8.982, 3.604, 21.044], [1.899, 7.984, 24.574], [0.236, 6.414, 18.908], [1.901, 9.354, 23.1], [7.154, 6.69, 24.198], [3.646, 7.942, 22.616], [0.006, 1.199, 19.127], [0.152, 1.441, 24.197], [0.152, 10.468, 22.809], [0.285, 2.828, 20.39], [3.826, 5.875, 18.407], [1.804, 1.33, 20.722], [0.602, 2.129, 16.536], [0.148, 2.692, 22.613], [5.722, 1.421, 20.568], [2.614, 8.726, 18.552], [6.549, 10.469, 19.36], [7.034, 7.572, 20.476], [8.902, 0.293, 24.622], [3.645, 2.692, 22.613], [7.129, 2.965, 20.393], [0.154, 5.219, 22.81], [1.902, 0.292, 24.623], [1.911, 4.014, 20.987], [5.399, 2.735, 24.568], [1.915, 9.164, 21.027], [3.767, 8.32, 20.333], [1.905, 5.542, 24.624], [3.652, 1.441, 24.197], [8.899, 2.735, 24.568], [3.652, 5.218, 22.809], [5.4, 7.984, 24.571], [8.902, 4.106, 23.097], [5.504, 9.161, 21.015], [7.153, 1.441, 24.195], [3.651, 10.468, 22.809], [7.882, 1.53, 19.229], [3.07, 1.776, 15.618], [5.401, 9.356, 23.098], [3.78, 1.936, 20.585], [7.147, 2.694, 22.612], [0.103, 9.032, 19.41], [0.464, 7.474, 20.542], [8.903, 5.544, 24.622], [7.907, 9.311, 20.364], [7.153, 5.221, 22.807], [2.383, 6.697, 20.592], [9.413, 9.03, 13.582], [9.987, 3.87, 16.459], [3.699, 10.5, 19.745], [2.447, 0.879, 17.854], [5.237, 1.881, 12.094], [0.844, 7.814, 17.263], [7.149, 1.753, 12.013], [5.966, 6.474, 16.397], [8.855, 7.848, 15.832], [7.094, 5.103, 13.418], [8.956, 5.514, 18.929], [5.415, 1.92, 15.536], [1.605, 0.493, 15.828], [9.127, 5.477, 17.025], [2.82, 9.584, 15.952], [0.388, 10.074, 17.071], [5.501, 8.727, 18.44], [5.088, 0.314, 13.526], [1.382, 4.502, 16.66], [4.307, 5.795, 16.666], [0.854, 7.812, 14.85], [1.506, 10.386, 19.355], [4.256, 3.96, 16.388], [8.598, 2.683, 16.905], [7.714, 7.124, 18.518]]}, "run_times": ["melt and quench of 2 cells with the learned potential PET-MAD, 64 runs (169 atoms): 2,121 to 4,996 s each on 4 vCPUs (AMD EPYC, Intel Xeon).", "r²SCAN relaxation, 128 runs (169 atoms): 104 to 1,045 s each on 16 vCPUs (AMD EPYC, Intel Xeon).", "HSE06 single point, 4 runs (169 atoms): 406 to 755 s each on 16 vCPUs (AMD EPYC)."]}